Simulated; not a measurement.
{"formula": "CaTiTaIr2", "space_group": "I-4m2", "property": "optical response and colour of a metal", "method": {"name": "r²SCAN", "program": "dft", "known_error": "In our tests on 21 metals, its reflectance near 633 nm missed the measured one by 4 percentage points in the median, but by 19 to 28 in copper, TiN and AuAl₂, and in an earlier test by 38 in VN."}, "notes": ["The spectrum is that of independent particles, without local fields or spin–orbit coupling. The free electrons' damping isn't calculated, but taken as 0.1 eV. The transitions between bands are smeared by 0.1 eV, and their lifetimes, which would smooth peaks and dips, are left out.", "A reflectance is a flat surface's at normal incidence, and the colour is that of its mirror reflection in daylight. They and ε are means over polarisations. The film is free-standing and has that mean ε, and the sunlight is AM1.5G. The sphere is far smaller than the wavelength, and a value for a range is a mean over photon energy.", "The lowest plasmon is taken as the first energy at which ε₁ rises through zero with an ε₂ under 2, or under 5 if that zero is sharp. The strongest peak of energy loss can lie far higher. Over 8 eV ε₁ often grazes zero, so the plasmon can be many eV wide, and another zero could have counted. Its energy hasn't been tested against measurement."], "values": {"unscreened_plasma_energy_of_free_electrons_eV": 3.47, "least_unscreened_plasma_energy_over_polarisations_eV": 3.41, "polarisation_of_plasmon_and_onset": "none, as they are those of the mean ε", "lowest_plasmon_eV": 13.16, "interband_onset_eV": null, "reflectance_percent": {"450 nm": 42, "550 nm": 42, "633 nm": 41, "650 nm": 42}, "permittivity_at_633_nm": {"ε1": 4.1, "ε2": 13}, "interband_ε2": {"0.5 eV": 55, "0.75 eV": 37, "1 eV": 24, "1.25 eV": 13, "1.5 eV": 13, "2 eV": 12, "3 eV": 11, "5 eV": 13}, "colour_CIELAB": {"L*": 71, "a*": 1, "b*": 0, "C*": 1}, "sunlight_absorbed_by_an_opaque_piece_percent": 51, "daylight_through_a_10_nm_film_percent": 34, "width_of_hyperbolic_range_eV": 0.0, "absorption_of_a_small_sphere_in_water_um2_per_um3": {"400 to 700 nm": 14, "700 to 1350 nm": 7.7}, "mean_interband_ε2_from_800_to_2500_nm": 26}, "structure": {"cell": {"a": 4.343, "c": 10.599}, "sites": [["Ca", "2a", 0, 0, 0], ["Ti", "2c", 0, 0.5, 0.25], ["Ta", "2d", 0, 0.5, 0.75], ["Ir", "4e", 0, 0, 0.3782]], "relaxed_in": "r²SCAN", "starting_structure": "a calculated one from the Open Quantum Materials Database"}, "ground_state": {"method": "r²SCAN", "program": "dft", "energy_above_hull_meV_per_atom": 0, "magnetic_order": "none"}, "notes_on_the_results": {"notes": ["The free electrons' plasma energy is 3.47 eV (3.4 across c and 3.6 along c). The mean ε₁ first rises through zero at 1.32 eV, but with an ε₂ of 14 that is too damped to count as a plasmon. The lowest zero that is sharp, or has little loss, is the plasmon at 13.16 eV.", "Up to 8 eV, the mean ε₂ of the transitions between bands has a local peak of 15 at 4.2 eV. It is already over 1 at 0.3 eV, the lowest energy that is looked at, so no onset is given. A clear window, in which it stays under 1 just above the plasmon, is looked for only where the plasmon lies under 5 eV.", "At 633 nm, by axis, ε is 6.0 + 10i across c and 0.37 + 17i along c. Depending on the polarisation, it reflects 37% across c and 50% along c, a contrast of 13 points.", "Between 0.5 and 5 eV, a small sphere of it in water absorbs with its most prominent peak at 3.10 eV, where its cross-section for each volume is 21 μm² per μm³ and ε is 0.69 + 8.9i for the polarisation that absorbs most. By 5 eV that cross-section has risen further, to 38. The sphere's plasmon needs ε₁ near −3.5 and a small ε₂.", "From 2.54 eV to 3.04 eV, ε₁ is negative for one polarisation and positive for another, and that is the widest of several such stretches. But to count as hyperbolic it has to be larger in size than ε₂ in both, and no such range is 0.05 eV wide. Within that stretch it comes nearest at 2.72 eV, where ε is 7.9 + 10i across c and −3.1 + 13i along c."]}, "run_times": {"this_property": ["r²SCAN single point with independent-particle optics (5 atoms, 576 k-points, 55 empty bands, k·p interpolation between the k-points): 4.2 min on 4 vCPUs (AMD EPYC)."]}}